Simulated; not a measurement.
{"formula": "Sr5YSe6", "space_group": "C2/m", "property": "optical response and colour of a metal", "method": {"name": "r²SCAN+rVV10", "program": "dft", "known_error": "In our tests on 21 metals, its reflectance near 633 nm missed the measured one by 4 percentage points in the median, but by 19 to 28 in copper, TiN and AuAl₂, and in an earlier test by 38 in VN."}, "notes": ["The spectrum is that of independent particles, without local fields or spin–orbit coupling. The free electrons' damping isn't calculated, but taken as 0.1 eV. The transitions between bands are smeared by 0.1 eV, and their lifetimes, which would smooth peaks and dips, are left out.", "A reflectance is a flat surface's at normal incidence, and the colour is that of its mirror reflection in daylight. They and ε are means over polarisations. The film is free-standing and has that mean ε, and the sunlight is AM1.5G. The sphere is far smaller than the wavelength, and a value for a range is a mean over photon energy.", "The lowest plasmon is taken as the first energy at which ε₁ rises through zero with an ε₂ under 2, or under 5 if that zero is sharp. The strongest peak of energy loss can lie far higher."], "structure": {"cell": {"a": 7.519, "b": 13.007, "c": 7.511, "beta": 109.51}, "sites": [["Sr", "2a", 0, 0, 0], ["Sr", "4g", 0, 0.3302, 0], ["Sr", "4h", 0, 0.166, 0.5], ["Y", "2d", 0, 0.5, 0.5], ["Se", "4i", 0.2624, 0, 0.7423], ["Se", "8j", 0.2399, 0.3403, 0.7409]], "relaxed_in": "r²SCAN+rVV10", "starting_structure": "a calculated one from the Alexandria database"}, "values": {"unscreened_plasma_energy_of_free_electrons_eV": 2.61, "least_unscreened_plasma_energy_over_polarisations_eV": 2.49, "polarisation_of_plasmon_and_onset": "in the direction in which the crystal conducts best", "lowest_plasmon_eV": 1.22, "interband_onset_eV": null, "width_of_clear_window_above_plasmon_eV": 2.3, "reflectance_percent": {"450 nm": 15, "550 nm": 12, "633 nm": 10, "650 nm": 9}, "permittivity_at_633_nm": {"ε1": 3.6, "ε2": 0.34}, "interband_ε2": {"0.5 eV": 1.3, "0.75 eV": 0.31, "1 eV": 0.08, "1.25 eV": 0.12, "1.5 eV": 0.22, "2 eV": 0.24, "3 eV": 0.09, "5 eV": 5.3}, "colour_CIELAB": {"L*": 41, "a*": -1, "b*": -9, "C*": 9}, "sunlight_absorbed_by_an_opaque_piece_percent": 75, "daylight_through_a_10_nm_film_percent": 94, "width_of_hyperbolic_range_eV": 0.0, "absorption_of_a_small_sphere_in_water_um2_per_um3": {"400 to 700 nm": 0.88, "700 to 1350 nm": 13}, "mean_interband_ε2_from_800_to_2500_nm": 0.28}, "ground_state": {"method": "r²SCAN+rVV10", "program": "dft", "energy_above_hull_meV_per_atom": 24, "magnetic_order": "none"}, "notes_on_the_results": {"notes": ["The free electrons' plasma energy is 2.61 eV (2.8 at 48° from a, 2.5 at 28° from c and 2.5 along b). The plasmon is given for light polarised in the direction in which the crystal conducts best. With the transitions between bands, the lowest plasmon lies at 1.22 eV, where that polarisation's ε₁ rises through zero and ε₂, with the free electrons' part, is 0.46.", "Up to 8 eV, the mean ε₂ of the transitions between bands has a local peak of 0.25 at 1.9 eV. For light polarised in the direction in which the crystal conducts best, the ε₂ of the transitions between bands is already over 1 at 0.3 eV, the lowest energy that is looked at, so no onset is given. But it falls under 1 higher up. Counting only energies below 5 eV, it stays there longest from 0.31 eV, and that stretch ends at 3.52 eV. It stays under 1 from the plasmon up to 3.52 eV, which is a clear window of 2.30 eV.", "Between 0.5 and 5 eV, a small sphere of it in water absorbs with its most prominent peak at 0.94 eV, where its cross-section for each volume is 99 μm² per μm³ and ε is −3.5 + 0.97i for the polarisation that absorbs most. The sphere's plasmon needs ε₁ near −3.5 and a small ε₂.", "From 7.64 eV to 8 eV, the highest that is looked at, ε₁ is negative for one polarisation and positive for another. But to count as hyperbolic it has to be larger in size than ε₂ in both, and no such range is 0.05 eV wide. Within that stretch it comes nearest at 7.93 eV, where ε is −0.29 + 5.9i at 41° from a and 0.27 + 5.6i at 21° from c.", "The remaining notes are on the crystal's structure and ground state.", "The ground state's Fermi level lies about 0.7 eV above a gap of about 2.3 eV, with 1 electron between them for every 12 atoms."]}, "run_times": {"this_property": ["r²SCAN+rVV10 single point with independent-particle optics (12 atoms, 192 k-points, 48-point k-mesh for the optics, 205 bands, k·p interpolation between the k-points): 57 s on 16 vCPUs (AMD EPYC)."]}}